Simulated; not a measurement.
{"material": "A free film of wurtzite (P6₃mc) ZnO with (0001) faces, 6 layers of cations thick, in a 2×2 cell, at its crystal's own lattice, with 3 × (OH⁻ added on the polarisation's positive face and H⁺ added on its negative one) in the cell", "series": ["A free film of a compound in the phase wurtzite (P6₃mc) with (0001) faces, 6 layers of cations thick, in a 2×2 cell, at its crystal's own lattice, with 3 × (OH⁻ added on the polarisation's positive face and H⁺ added on its negative one) in the cell. What changes is the compound.", "A free film of wurtzite (P6₃mc) ZnO with (0001) faces, 6 layers of cations thick, in a 2×2 cell, at its crystal's own lattice. What changes is what cancels the polarisation's bound charge.", "A free film of wurtzite (P6₃mc) ZnO with (0001) faces, 6 layers of cations thick, in a 2×2 cell, at its crystal's own lattice, with n × (OH⁻ added on the polarisation's positive face and H⁺ added on its negative one) in the cell. What changes is the number n."], "method": "Plane-wave PAW DFT in VASP 6.6.1, with static nuclei and a 600 eV cutoff, on a neutral periodic film of Zn24O27H6 with 14 Å of vacuum and a dipole correction. It was cut from the crystal's r²SCAN+rVV10 structure (indexed on a cell of 3.231, 3.231 and 5.200 Å at 90.0°, 90.0° and 120.0°), with a face of 6.461 × 6.461 Å at 60.0°. Energies are on a 3×3 k-mesh. There is no vibrational energy, substrate or electrode. The learned potential PET-MAD, with an electrostatic term of ours, relaxed 972 arrangements of a face on 1 cut of the crystal, with the inside held, and then 31 whole films. With its steps, r²SCAN+rVV10 relaxed 1 structure. No larger cell was searched, and no other phase unless the film fell into it. Its cations were cut only as they can be in the face's smallest cell. Every atom was free, with no symmetry. The other functionals' values are single points on that structure and on its crystal's. By our own marks, a film keeps its phase if at most a twentieth of its middle layers' bonds break, as few are new, and as vectors they lie within 0.28 Å of the crystal's on average. A bond that moves by over 1.2 Å counts as broken.", "known_errors": ["We have no measured energy for this sort of ending.", "The crystals' ionisation energies in HSE06, one-shot or self-consistent, against 9 from photoemission on oxides and GaN: 7% off on average (our mark is 10%), and 3 are too large in size; the changes between them are 71% off (mark 50%), and 24 of 27 go the right way. This missed our marks.", "A search with twice the effort, from another seed, found a lower form, by over 0.02 J/m², in 3 of 34 films with an ending or moved ions that keep their phase. The largest gain was 0.09 J/m², or 8% of their mean surface energy.", "The records give the forms so found, but a film with no such start may have missed as much.", "With hydrogen on the faces, the levels depend on which of several nearly tied arrangements is lowest. In 33 of our first 94 watered films with several forms, those within 0.1 eV of each other differed by over 0.5 eV in the vacuum's step, and by up to 1.9 eV, or 30% of an ionisation energy.", "In PBEsol, Quantum ESPRESSO's energies for each area differ from VASP's by 1.1% on average, in 82 of our bare films.", "On average over the 27 of our bare ZnO films that had both, one-shot HSE06 differs from self-consistent HSE06 by 0.4% in the energy for each area, +0.32 eV (+5.0%) in the ionisation energy and +0.09 eV (+3.4%) in the gap."], "doubts": ["Some of these results are doubtful; see the notes after them."], "thickness_at_the_crystal's_density_nm": 1.56, "r²SCAN+rVV10_phase": "Of the 48 bonds that its middle has as cut, it has broken 0, and it has made 0 new. As vectors they lie 0.10 Å from the crystal's. The coordination there is 3.9. So it keeps its phase.", "energies": {"about": "The film's energy over that of its crystal and the gases, for the area of its two faces, so it's their mean. The cell takes up 3 H2O, as free molecules at 0 K.", "excess_energy_J_per_m2": {"r²SCAN+rVV10": 0.904, "r²SCAN": 0.811, "PBEsol": 0.749, "LDA": 0.752, "spread_as_percent_of_the_main_value": 17}, "the_compound's_usual_phase": "wurtzite (P6₃mc)", "the_film's_energy_over_that_phase's_crystal_and_the_gases_meV_per_cation": {"r²SCAN+rVV10": 169.9, "r²SCAN": 152.5, "PBEsol": 140.9, "LDA": 141.4}, "energy_of_the_change_from_the_bare_film_eV": {"for": "each pair of charges", "r²SCAN+rVV10": -1.637, "r²SCAN": -1.565, "PBEsol": -1.364, "LDA": -1.37, "methods_agree_on_the_sign": "yes"}}, "r²SCAN+rVV10_stress": {"about": "The film's stress beyond its crystal's, as the mean of its two faces. It's positive where a face would shrink, and x is along the cell's first axis.", "excess_stress_N_per_m": {"xx": 2.83, "yy": 2.83, "xy": 0.0}}, "r²SCAN+rVV10_polarisation": {"the_crystal's_bound_charge_by_formal_charges": "1.92 e on each face of the cell (85 μC/cm²), positive on the top", "opposite_charge_of_the_moved_ions_e": 3, "cations'_mean_shift_against_the_anions_along_x_y_and_the_normal_A": {"in_the_crystal": [0.0, 0.0, 0.624], "in_the_film's_middle": [0.0, 0.0, 0.729]}, "about_that_shift": "The film's is the crystal's, plus the mean change in each middle cation's offset from the centre of the 5 anions that are its nearest in the unstrained crystal.", "that_shift_in_the_middle_along_the_crystal's_as_percent_of_it": 117}, "levels_eV": {"the_top's_vacuum_over_the_bottom's": {"r²SCAN+rVV10": 2.04, "r²SCAN": 2.24, "PBEsol": 2.07, "LDA": 1.91}, "a_triplet's_energy_over_this_state_in_r²SCAN+rVV10": "about 0.7. "}, "r²SCAN+rVV10_structure": {"about": "Coordinations are Hoppe's effective ones, with their weighted bond lengths. An anion's charge is Bader's, with its hydrogens'. A face's anions are those down to 1.2 Å under its outer layer of cations.", "space_group_within_0.05_A": "Cm", "its_cut_leaves_two_like_faces": false, "the_crystal": {"coordination": 4.0, "bond_A": 1.969, "bader_charge_e": 1.27, "anions": ["8 O on 4 cations at 1.97 Å, -1.27 e"]}, "layers_of_cations_from_the_top": {"coordination": [5.1, 3.9, 3.9, 3.9, 3.9, 3.8], "bond_A": [2.08, 1.974, 1.976, 1.976, 1.979, 1.97], "bader_charge_e": [1.35, 1.27, 1.26, 1.26, 1.25, 1.24]}, "spacings_between_them_A": [2.724, 2.643, 2.642, 2.642, 2.646], "their_changes_from_the_crystal's_percent": [4.8, 1.7, 1.6, 1.6, 1.8], "each_face's_anions_and_any_foreign_ones_inside": {"top": ["4 O on 4 cations at 2.01 Å, -1.21 e", "3 OH on 3 cations at 2.16 Å, -0.68 e"], "bottom": ["1 O on 3 cations at 1.91 Å, -1.26 e", "3 OH on 3 cations at 2.05 Å, -0.72 e"]}, "cell_A": [[6.461, 0.0, 0.0], [3.231, 5.596, 0.0], [0.0, 0.0, 31.1]], "fractional_positions": {"H": "0.9785 0.5072 0.7749; 0.5201 0.5074 0.7749; 0.5203 0.9657 0.7749; 0.8380 0.8300 0.2251; 0.8381 0.3272 0.2251; 0.3416 0.3269 0.2251", "O": "0.9981 0.4975 0.7442; 0.5104 0.4976 0.7442; 0.5106 0.9852 0.7442; 0.1681 0.1551 0.6826; 0.6830 0.1551 0.6826; 0.1680 0.6701 0.6826; 0.6730 0.6601 0.6753; 0.3396 0.3270 0.5977; 0.3339 0.8299 0.5956; 0.8424 0.8299 0.5955; 0.8425 0.3212 0.5955; 0.6726 0.6607 0.5115; 0.1739 0.6583 0.5111; 0.1739 0.1618 0.5111; 0.6704 0.1618 0.5110; 0.8395 0.3275 0.4262; 0.8394 0.8271 0.4262; 0.3395 0.8273 0.4262; 0.3392 0.3275 0.4259; 0.6729 0.1609 0.3412; 0.6735 0.6606 0.3407; 0.1719 0.1621 0.3406; 0.1719 0.6610 0.3406; 0.8398 0.8268 0.2562; 0.3382 0.3286 0.2562; 0.8399 0.3286 0.2562; 0.3394 0.8280 0.2536", "Zn": "0.3397 0.3268 0.7133; 0.8299 0.3464 0.7051; 0.8298 0.8169 0.7051; 0.3593 0.8169 0.7050; 0.6747 0.1595 0.6211; 0.1720 0.1595 0.6211; 0.1720 0.6620 0.6211; 0.6730 0.6603 0.6148; 0.3396 0.3272 0.5358; 0.3367 0.8287 0.5341; 0.8406 0.3247 0.5341; 0.8406 0.8288 0.5341; 0.6727 0.6607 0.4499; 0.1733 0.6598 0.4496; 0.1733 0.1610 0.4496; 0.6718 0.1611 0.4494; 0.8404 0.3292 0.3647; 0.8405 0.8252 0.3647; 0.3392 0.8280 0.3647; 0.3368 0.3291 0.3645; 0.6728 0.1613 0.2807; 0.6492 0.6730 0.2792; 0.1843 0.6731 0.2792; 0.1843 0.1379 0.2792"}}, "notes_on_the_results": {"doubts": ["The gap of the film is closed in r²SCAN+rVV10, so electrons may have moved between its faces or into empty states. Its k-mesh is then too coarse, so its energies and the vacuum's step are unsure, and no band edge is given.", "By formal charges, the crystal's polarisation and any moved ions leave over 11 μC/cm² on each face. So its energy and stress include those of the field and the changed polarisation throughout it, and aren't its faces' own.", "The bare film that its change counts from is only metastable, 0.14 J/m² over one that has left the phase, in r²SCAN+rVV10."]}, "run_times": ["a crystal's r²SCAN+rVV10 relaxation in VASP, with steps from PET-MAD (4 atoms): 283 s on 8 vCPUs (AMD EPYC).", "a search of the faces with the learned potential PET-MAD, 5 runs (12 to 57 atoms): 183 to 334 s each on 16 vCPUs (AMD EPYC, Intel Xeon).", "a film's r²SCAN+rVV10 relaxation in VASP, with steps from PET-MAD, 2 runs (57 atoms): 2,396 to 2,853 s each on 32 vCPUs (Intel Xeon).", "relaxations with the learned potential PET-MAD, 2 runs (12 to 57 atoms): 30 to 36 s each on 8 vCPUs (AMD EPYC).", "a film's single points in VASP, in r²SCAN+rVV10, r²SCAN, PBEsol and the LDA, with Bader's charges by critic2 (57 atoms): 3,292 s on 32 vCPUs (Intel Xeon).", "a film's r²SCAN+rVV10 single point in VASP, as a triplet (57 atoms): 1,265 s on 32 vCPUs (AMD EPYC).", "a crystal's single points in VASP, in r²SCAN+rVV10, r²SCAN, PBEsol and the LDA, with Bader's charges by critic2 (16 atoms): 358 s on 16 vCPUs (Intel Xeon).", "a crystal's single points in VASP, in r²SCAN+rVV10, r²SCAN, PBEsol and the LDA, with Bader's charges by critic2, 2 runs (4 atoms): 164 to 258 s each on 8 vCPUs (AMD EPYC).", "a film's r²SCAN+rVV10 relaxation in VASP, with steps from PET-MAD, 10 runs (12 atoms): 324 to 2,549 s each on 8 vCPUs (AMD EPYC, Intel Xeon).", "a film's single points in VASP, in r²SCAN+rVV10, r²SCAN, PBEsol and the LDA, with Bader's charges by critic2 (12 atoms): 905 s on 8 vCPUs (AMD EPYC).", "a film's r²SCAN+rVV10 single point in VASP, as a triplet (12 atoms): 965 s on 8 vCPUs (AMD EPYC).", "a molecule's r²SCAN+rVV10 relaxation in VASP, and its single points in the other functionals (3 atoms): 457 s on 16 vCPUs (AMD EPYC).", "a crystal's one-shot HSE06 single point in VASP, after one in r²SCAN+rVV10 (4 atoms): 370 s on 8 vCPUs (AMD EPYC).", "a crystal's one-shot HSE06 single point in VASP, after one in r²SCAN+rVV10 (16 atoms): 521 s on 16 vCPUs (AMD EPYC)."]}